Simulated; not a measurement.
{"formula": "SrCa3", "space_group": "C2/m", "property": "relaxed structure and formation energy", "method": {"name": "r²SCAN", "program": "dft", "known_error": "On alloys and other crystals with few anions or none in our tests, it missed measured formation enthalpies by 0.05 eV per atom and volumes by 1.5% on average. Its competing phases and elements may have used any of our builds. Put on one zero, their energies agreed within 0.13 meV per atom in nine of ten, but about one magnetic run in fifty ended in another state."}, "notes": ["A learned potential took the relaxation's first steps, and DFT finished it. No distortion of lower symmetry was looked for, except any that an order of spins or orbitals brings, so the crystal may be unstable against one.", "The states at the Fermi level are averaged over about 0.1 eV.", "A label such as Ca1 counts that element's sites, in the structure's order."], "values": {"formation_energy_eV_per_atom": null, "cohesive_energy_eV_per_atom": 2.02, "band_gap_eV": 0.0, "states_at_fermi_level_per_eV_per_atom": 0.42, "unenhanced_sommerfeld_coefficient_mJ_per_K2_per_mol_of_atoms": 0.98, "density_g_per_cm3": 1.86, "volume_Å3_per_atom": 46.38, "magnetic_order": "antiferromagnetic", "kind_of_order_is_decided_in_this_method": true, "net_moment_μB_per_formula_unit": 0.0, "dimensions_of_bonding": 3, "is_polar": false, "nearest_neighbours_Å": {"Ca–Ca": 3.98, "Sr–Ca": 4.02}, "neighbours": {"Sr": "10 Ca (2 at 4.02, 4 at 4.04 and 4 at 4.07 Å) and 2 Sr at 4.04 Å [cuboctahedron]", "Ca1": "8 Ca (4 at 3.98, 2 at 4.04 and 2 at 4.05 Å) and 4 Sr at 4.04 Å [cuboctahedron]", "Ca2": "9 Ca at 3.98 to 4.09 Å and 3 Sr (1 at 4.02 and 2 at 4.07 Å) [cuboctahedron]"}, "energy_above_hull_meV_per_atom": null}, "structure": {"cell": {"a": 13.358, "b": 4.038, "c": 6.987, "beta": 100.13}, "sites": [["Sr", "2a", 0, 0, 0], ["Ca", "2d", 0, 0.5, 0.5], ["Ca", "4i", 0.2468, 0, 0.7444]], "relaxed_in": "r²SCAN", "before_relaxation": {"source": "a calculated one from the Alexandria database", "space_group": "C2/m", "cell": {"a": 13.238, "b": 4.025, "c": 6.877, "beta": 100.92}, "sites": [["Sr", "2a", 0, 0, 0], ["Ca", "2d", 0, 0.5, 0.5], ["Ca", "4i", 0.2466, 0, 0.7439]]}}, "notes_on_the_results": {"notes": ["The energy above the hull has no value, since the competing phases weren't searched for spins that no one atom holds, which could lower them too. Nor were the elements, so the formation energy, which such spins could change by much of its size, has no value either.", "The spin density's absolute value adds up to 1.95 μB per formula unit, and the moments within atomic spheres, without their signs, to 0.00. Before it's relaxed, this state lies 28 meV per atom below the one without spin. Another pattern of the spins is too close in energy to rank, so the pattern is in doubt, and with it the bands near the Fermi level. DFT often gives a metal weak moments that the real one lacks, so this one's may not be real."]}, "run_times": {"relaxation_and_ground_state": ["The learned potential PET-MAD, first guess at the structure, which DFT may not use (4 atoms): 11 s on 4 vCPUs (AMD EPYC).", "r²SCAN single point, 3 runs (4 atoms): from 23 s (200 k-points, light settings) to 40 s (60 k-points, spin-polarised) on 4 vCPUs (Intel Xeon), summing to 90 s.", "r²SCAN relaxation, 3 runs (4 atoms): from 27 s (1,250 k-points, 5 steps) to 1.8 min (225 k-points, spin-polarised, 6 steps) on 16 vCPUs (Intel Xeon), summing to 3.4 min.", "r²SCAN single point, 21 runs: from 12 s (4 atoms, 80 k-points, spin-polarised, light settings) to 6.3 min (4 atoms, 1,250 k-points, spin-polarised) on 4 vCPUs (Intel Xeon), summing to 29 min.", "r²SCAN relaxation (4 atoms, 1,250 k-points, spin-polarised, 5 steps): 3.7 min on 16 vCPUs (Intel Xeon).", "r²SCAN single point with band energies (4 atoms, 1,250 k-points, bands at 282 k-points, spin-polarised): 9.5 min on 4 vCPUs (Intel Xeon).", "Together these used 4.6 vCPU-hours."]}}